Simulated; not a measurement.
{"formula": "Ni3PdN", "space_group": "Cmmm", "property": "orbital make-up of the electronic states", "method": {"name": "r²SCAN, with Löwdin's projections of the states", "program": "our DFT code", "known_error": "In our tests on 61 crystals, our DFT code and VASP agreed within 0.05 eV on a centre and 1 point on a share nine times in ten, but another choice of orbitals often changes a share by 10 to 60% of itself, and typically moves a centre by 0.1 eV, or by 0.3 for an early metal's d and 0.7 for a metal's p."}, "notes": ["Our DFT code projects the states on free atoms' orbitals, made orthogonal by Löwdin's method, and our own script averages over energy, so counts and shares are approximate.", "A shell's centre is the mean energy of the middle 80% of its filled states, over all its element's atoms, and its marks are the means around their 10% and 90% points. Its count includes its share of the bonds, so a formally empty shell has one too.", "What a shell has below the lowest energy that is counted, as in the 2s bands of N, O and F, is left out, so its count can be short.", "Energies are from the Fermi level, and states are counted down to −12 eV. A shell may have gaps between its marks, so its centre is a mean and needn't be a level. Weight in a distant band can pull a mark far out, and the centre too.", "Densities of states are of both spins, and are converged to about 5%, except beside narrow peaks and in dips. Those at the Fermi level are averaged over about 0.1 eV, so beside a steep edge they take in its tail.", "The rest of the states lies in shells that aren't named, such as most elements' outer s, or in no orbital, as between the atoms. Most metals' empty p shells aren't projected on, so their neighbours' counts and shares take in part of that weight."], "caution": "The crystal's structure or ground state is in some doubt; see the notes after the results.", "values": {"filled_shells": {"Ni 3d": {"electrons_per_atom": 8.7, "centre_eV": -1.9, "lower_mark_eV": -4.4, "upper_mark_eV": -0.5}, "Pd 4d": {"electrons_per_atom": 9.4, "centre_eV": -2.74, "lower_mark_eV": -4.3, "upper_mark_eV": -0.7}, "N 2p": {"electrons_per_atom": 4.3, "centre_eV": -6.81, "lower_mark_eV": -8.1, "upper_mark_eV": -2.9}}, "states_at_the_fermi_level_per_eV_per_atom": 0.95, "mean_states_per_eV_per_atom_in_ranges_from_the_fermi_level": {"−1.5 to 0 eV": 1.89, "−0.3 to 0 eV": 1.13, "0 to 0.3 eV": 0.87, "0 to 1.5 eV": 0.48}, "shares_at_the_fermi_level_percent": {"Ni 3d": 68, "Pd 4d": 16, "N 2p": 10, "the rest": 7}, "states_at_the_fermi_level_per_eV_per_atom_of_its_element": {"Ni 3d": 1.07, "Pd 4d": 0.76, "N 2p": 0.46}}, "structure": {"cell": {"a": 5.338, "b": 10.858, "c": 3.694}, "sites": [["Ni", "4e", 0.25, 0.25, 0], ["Ni", "4g", 0.2442, 0, 0], ["Ni", "4j", 0, 0.1251, 0.5], ["Pd", "4j", 0, 0.3744, 0.5], ["N", "4i", 0, 0.1287, 0]], "relaxed_in": "r²SCAN", "starting_structure": "a calculated one from the Alexandria database"}, "ground_state": {"method": "r²SCAN", "program": "our DFT code", "energy_above_hull_meV_per_atom": 42, "magnetic_order": "ferromagnetic"}, "notes_on_the_results": {"notes": ["Within 1.5 eV of the Fermi level the density of states, per eV and atom and averaged over about 0.1 eV, is highest (2.44) at −0.75 eV. It stays above half of that from −2.63 to −0.18 eV, which reaches beyond those 1.5 eV. Within 1.5 eV of the Fermi level it is lowest (0.27) at the upper end of that range.", "The remaining notes are on the crystal's structure and ground state.", "The crystal lies 42 meV per atom above another structure of this formula, one built by analogy with a form of Fe₃PdN, in space group Pm-3m.", "DFT often gives a metal weak moments that the real one lacks, so this one's may not be real."]}, "run_times": {"this_property": ["Our DFT code, r²SCAN single point with density of states (10 atoms, 640 k-points, 3,528-point k-mesh for the density of states, spin-polarised): 97 s on 16 vCPUs (Intel Xeon)."]}}